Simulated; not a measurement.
{"formula": "BaV2O6·H2O", "space_group": "P2_12_12_1", "property": "an insulator's quasiparticle gap, as photoemission measures it", "method": {"name": "G₀W₀, starting from the crystal as relaxed in r²SCAN", "program": "dft", "settings": {"start": "PBE"}, "as_run": ["G₀W₀ from PBE, by the DFT code, on the structure that r²SCAN relaxed in the DFT code, with the screening's full dependence on frequency and without spin–orbit coupling or phonons."], "by_quantity": ["band gap, least direct gap: G₀W₀ from PBE"], "in_general": "One step of many-body perturbation theory corrects a starting functional's band edges for screened exchange and correlation. Excitons, phonons and spin–orbit coupling, which usually lower absorption edges, are left out. Started from r²SCAN it averaged 0.1 eV above 24 simple solids' measured gaps, and started from HSE06 0.3, scattering by 0.2. Those tests extrapolated the basis, where this calculation takes the DFT code's correction for it, and their errors needn't hold where compact d or f levels form a band edge. The DFT code calculates the quasiparticle levels. Our own scripts extrapolate them in k-points, apply the DFT code's correction for the incomplete basis, interpolate the corrections onto the crystal's denser bands, and for heavy atoms may estimate spin–orbit coupling from its effect in r²SCAN.", "caveats": ["One step of GW depends on its start. From PBE it usually leaves gaps too narrow, most with shallow filled d levels, or where it more than doubles PBE's gap."]}, "notes": ["G₀W₀ from PBE, by the DFT code, on the structure that r²SCAN relaxed in the DFT code, with the screening's full dependence on frequency and without spin–orbit coupling or phonons."], "caution": "Some of these results are doubtful; see the notes after them.", "values": {"band_gap_by_G₀W₀_from_PBE_in_eV": 5.39, "least_direct_gap_by_G₀W₀_from_PBE_in_eV": 5.41, "excess_of_the_least_direct_gap_over_the_band_gap_by_G₀W₀_from_PBE_in_eV": 0.03}, "structure": {"cell": {"a": 7.39, "b": 8.996, "c": 9.797}, "sites": [["Ba", "4a", 0.237, 0.1051, 0.4737], ["V", "4a", 0.0308, 0.7708, 0.6769], ["V", "4a", 0.2215, 0.4971, 0.4918], ["O", "4a", 0.0075, 0.2373, 0.6607], ["O", "4a", 0.0558, 0.5956, 0.5911], ["O", "4a", 0.1023, 0.3818, 0.3954], ["O", "4a", 0.1051, 0.8598, 0.3353], ["O", "4a", 0.1419, 0.6041, 0.0848], ["O", "4a", 0.1573, 0.3734, 0.8896], ["O", "4a", 0.2139, 0.8733, 0.6705], ["H", "4a", 0.0156, 0.8719, 0.2628], ["H", "4a", 0.152, 0.7599, 0.3258]], "relaxed_in": "r²SCAN", "starting_structure": "one from the Crystallography Open Database (Avtamonova et al., Izvestiya Akademii Nauk SSSR, Neorganicheskie Materialy, 1988), to which we added H by geometry"}, "notes_on_the_results": {"notes": ["Band gap by G₀W₀: 5.39 eV, indirect, from Γ to the zone-boundary point k = (0.5, 0.5, 0). The least direct gap is 5.41 eV, at the zone-boundary point k = (0.5, 0.5, 0). Other k-points, in another valley or along a flat band, lie so near an edge in energy that whether the gap is direct is too close to tell. Taken at face value, the valence band is 0.03 eV lower at the zone-boundary point k = (0.5, 0.5, 0) than at Γ, and the conduction band is 0.02 eV higher at the zone-boundary point k = (0, 0, 0.5) than at the zone-boundary point k = (0.5, 0.5, 0). Here k is in the reciprocal axes of the conventional cell.", "In PBE, G₀W₀'s two edge states lie 3.20 eV apart. With bare exact exchange in place of PBE's exchange and correlation they would lie 15.8 eV apart, so screening takes back 10.4 eV. The quasiparticles' weights Z are 0.73 at the top and 0.74 at the bottom.", "Convergence: 12 k-points, with the screening and the empty bands cut off at 100 eV, give an unconverged 5.71 eV between the final edge states. Extrapolating the mesh, from 4 and 12 points, changes that by −0.01 eV. The DFT code's own correction for the incomplete basis, taken from two further runs on that finer mesh, one without it and one with it and with the program's own choice of bands and screening cutoff, changes those states' separation by −0.31 eV. The numerical error is about ±0.25 eV, mostly from the basis. That error's share from the basis isn't measured for this crystal, but is taken as 40% of the correction, and at least 0.25 eV.", "The compact d levels of V converge very slowly with the basis in GW, so where they form a band edge, the gap rests on the DFT code's correction for that basis, and may be off by a few tenths of an eV. But its accuracy isn't established for V, where the error may be larger. Spin–orbit coupling changes r²SCAN's gap by under 0.02 eV."], "on_the_method": {"caveats": ["The compact d levels of V converge very slowly with the basis in GW, so where they form a band edge, the gap rests on the DFT code's correction for that basis, and may be off by a few tenths of an eV. But its accuracy isn't established for V, where the error may be larger.", "The numerical error is about ±0.25 eV, mostly from the basis. That error's share from the basis isn't measured for this crystal, but is taken as 40% of the correction, and at least 0.25 eV."], "uncertainty_of_the_calculation": {"band gap": "0.25 eV"}}}, "run_times": {"this_calculation": ["G₀W₀@PBE quasiparticle energies with their ground state (48 atoms, 4 k-points, 1,639 bands, 100 eV screening cutoff): 11 min on 16 vCPUs (AMD EPYC).", "G₀W₀@PBE quasiparticle energies with their ground state (48 atoms, 12 k-points, 1,639 bands, 100 eV screening cutoff): 65 min on 60 vCPUs (AMD EPYC).", "G₀W₀@PBE quasiparticle energies without the basis correction, with their ground state (48 atoms, 12 k-points, 1,639 bands, 100 eV screening cutoff): 6.0 min on 16 vCPUs (Intel Xeon).", "G₀W₀@PBE quasiparticle energies with the basis correction, with their ground state (48 atoms, 12 k-points, 1,032 bands, 100 eV screening cutoff): 4.1 min on 16 vCPUs (Intel Xeon).", "r²SCAN single point with band energies, 2 runs (48 atoms, 3×3×3 k-mesh): 16 s (bands at 1 k-point) and 19 s (bands at 4 k-points) on 16 vCPUs.", "r²SCAN+SOC single point with band energies (48 atoms, 3×3×3 k-mesh, with a search for the band edges over many further k-points): 92 s on 16 vCPUs (Intel Xeon).", "Together these used 71 vCPU-hours."]}}